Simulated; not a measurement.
{"formula": "CsSeCN", "space_group": "Pnma", "property": "dielectric response", "method": {"name": "r²SCAN perturbation theory for the field, and r²SCAN+rVV10 finite displacements for the vibrations, at 0 K", "program": "dft", "known_error": "In our tests against measurements, in r²SCAN, electronic permittivities of main-group and closed-shell compounds were typically 4% too high (65 crystals), and static ones under 20 were 4% off (85, mostly measured at room temperature)."}, "notes": ["The indices and the reflectance, at normal incidence, hold well below the gap and above the vibrations, and the polarisability is by Clausius and Mossotti's relation. A single permittivity is a mean over directions, and the single index and the reflectance follow from the mean electronic permittivity. The principal indices are listed lowest first, and the birefringence is their spread.", "Tensors have x along a and y in the plane of a and b, and a Born tensor is that of the atom at its site's listed position, with a row for each direction of the field.", "The listed frequencies are harmonic, at Γ and transverse, with each degenerate set given once. Stability away from Γ wasn't calculated.", "The remaining notes are on the crystal's structure and ground state.", "The gap in r²SCAN+rVV10 is typically 20 to 30% too narrow, by our tests."], "structure": {"cell": {"a": 8.086, "b": 6.3, "c": 8.483}, "sites": [["Cs", "4c", 0.1803, 0.25, 0.1147], ["C", "4c", 0.1828, 0.25, 0.5564], ["N", "4c", 0.2968, 0.25, 0.4703], ["Se", "4c", 0.0156, 0.25, 0.6939]], "relaxed_in": "r²SCAN+rVV10", "starting_structure": "a calculated one from the Open Quantum Materials Database"}, "values": {"static_permittivity": 5.12, "electronic_permittivity": 2.95, "ionic_permittivity": 2.17, "refractive_index": 1.72, "principal_refractive_indices": [1.626, 1.735, 1.791], "birefringence": 0.165, "reflectance_below_the_gap": 0.07, "electronic_polarisability_Å3_per_formula_unit": 10.2, "static_permittivity_tensor": [[5.78, 0, 0], [0, 4.53, 0], [0, 0, 5.05]], "electronic_permittivity_tensor": [[3.21, 0, 0], [0, 2.64, 0], [0, 0, 3.01]], "born_charges_e": [{"site": "Cs", "mean": 1.35, "tensor": [[1.32, 0, -0.22], [0, 1.37, 0], [0.1, 0, 1.36]]}, {"site": "C", "mean": 0.55, "tensor": [[1.18, 0, -1.11], [0, -0.24, 0], [-1.11, 0, 0.71]]}, {"site": "N", "mean": -1.2, "tensor": [[-1.67, 0, 0.67], [0, -0.66, 0], [0.73, 0, -1.29]]}, {"site": "Se", "mean": -0.7, "tensor": [[-0.83, 0, 0.22], [0, -0.47, 0], [0.24, 0, -0.78]]}], "infrared_active_frequencies_cm-1": [51, 60, 67, 70, 71, 73, 80, 130, 135, 150, 439, 439, 451, 595, 597, 2088, 2092], "permittivity_that_each_adds": [0.01, 0.02, 0.03, 0.08, 0.23, 0.68, 0.38, 0.4, 0.2, 0.11, 0.0, 0.0, 0.0, 0.0, 0.0, 0.01, 0.01], "other_optical_frequencies_cm-1": [37, 37, 40, 41, 44, 51, 55, 56, 61, 65, 69, 71, 71, 83, 126, 130, 133, 140, 150, 437, 440, 450, 452, 453, 595, 597, 2079, 2088], "highest_polar_longitudinal_frequency_cm-1": 2106}, "measured": ["Measured: highest zone-centre phonon 2057 cm⁻¹ (powder, Raman)."], "ground_state": {"method": "r²SCAN+rVV10", "program": "dft", "energy_above_hull_meV_per_atom": 125, "magnetic_order": "none"}, "notes_on_the_results": {"notes": ["Of the 2.17 that the ions add to the mean permittivity, 0.68 comes from the vibration at 73 cm⁻¹ (kinetic energy 48% Se and 44% Cs), 0.40 from that at 130 cm⁻¹ (73% N, 15% C and 11% Cs) and 0.38 from that at 80 cm⁻¹ (47% Se and 40% Cs). The lowest vibration that adds 0.1 or more is at 71 cm⁻¹ (64% Se and 33% Cs), and adds 0.23. The polar vibrations' mean frequency, weighted by what each adds and taken over inverse squares, is 85 cm⁻¹.", "The lowest optical vibration's kinetic energy is 52% Cs and 44% Se, and the highest one's 59% C and 41% N.", "The structure's symmetry forbids piezoelectricity."]}, "run_times": {"this_property": ["r²SCAN+rVV10 finite-difference Γ-point phonons with their ground state (16 atoms, 24 k-points): 76 s on 16 vCPUs (AMD EPYC).", "r²SCAN DFPT permittivity and Born charges with their ground state (16 atoms, 24 k-points, further k-points of its own for the field's response): 14 s on 16 vCPUs (AMD EPYC).", "Together these used 24 vCPU-minutes."]}}